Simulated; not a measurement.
{"formula": "NiPt", "space_group": "P2/m", "property": "band gap", "method": {"name": "HSE06, without phonons or spin–orbit coupling", "program": "dft", "known_error": "In our tests HSE06 closed several narrow gaps, of up to 0.3 eV, and an optical one of 0.75 eV. A zero can also be false where the real crystal has a lower symmetry."}, "notes": ["The remaining notes are on the crystal's structure and ground state.", "r²SCAN can give a metal moments that are too large, or that the real one lacks, and can choose the wrong order."], "caution": "The crystal's structure or ground state is in some doubt; see the notes after the results.", "structure": {"cell": {"a": 6.482, "b": 2.703, "c": 9.047, "beta": 91.53}, "sites": [["Ni", "1a", 0, 0, 0], ["Ni", "1c", 0, 0, 0.5], ["Ni", "2m", 0.3384, 0, 0.3275], ["Ni", "2n", 0.3324, 0.5, 0.088], ["Pt", "2m", 0.3351, 0, 0.8485], ["Pt", "2n", 0.0193, 0.5, 0.2522], ["Pt", "2n", 0.3309, 0.5, 0.5797]], "relaxed_in": "r²SCAN", "starting_structure": "a calculated one from the Alexandria database"}, "values": {"band_gap_eV": 0.0}, "measured": ["Measured on Pt0.5Ni0.5 (alloy, disordered fcc, Fm-3m): band gap 0 eV (a metal, no gap)."], "ground_state": {"method": "r²SCAN", "program": "dft", "energy_above_hull_meV_per_atom": 29, "band_gap_eV": 0.0, "band_gap_with_spin_orbit_eV": 0.0, "magnetic_order": "ferromagnetic"}, "notes_on_the_results": {"notes": ["Neither spin has a gap at the Fermi level in HSE06.", "The remaining notes are on the crystal's structure and ground state.", "The crystal lies 29 meV per atom above another structure of this formula, one from the Materials Project in space group P4/mmm."]}, "run_times": {"this_property": ["HSE06 single point with band energies (12 atoms, 120 k-points, bands at 13 k-points, spin-polarised): 18 min on 16 vCPUs (AMD EPYC).", "HSE06 single point (12 atoms, 120 k-points, spin-polarised): 25 min on 16 vCPUs (AMD EPYC).", "Together these used 11 vCPU-hours."]}}